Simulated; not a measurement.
{"material": "amorphous SiO₂/largely crystalline HfO₂ with an oxide layer of 50% Be and 50% Ra", "family": "dipole layers between amorphous silica and largely crystalline hafnia", "design": {"dopant": "Ra", "codopant": "Be", "share": 50}, "added_cations_1e14_per_cm2": {"Be": 3.63, "Ra": 3.63}, "method": "Learned potentials made this structure. NEP89 quenched the two films, and PET-MAD relaxed them, and then, with every mass set to 25 u, melted the middle of the stack at 5000 K, held it at 3200 K for 4.5 ps, cooled it to 1400 K in 9 ps and then to 100 K, and relaxed it. r²SCAN at 500 eV (PAW, Γ point, dipole correction) then relaxed it for up to 12 steps, towards 0.12 eV/Å. Atoms tagged 0 stayed where the potentials put them, and those tagged 2 moved as one body. The undoped stacks' and crystalline oxides' values were calculated beforehand in the DFT code, with the same PAW files. A threshold shift is the vacuum step of a blank, which is the same stack with a layer of HfO₂, less this stack's.", "check_against_measurements": "This method missed its check: for six elements, differences between mean shifts were 0.32 V off, where 0.25 was allowed and predicting no change gives 0.44. That supports a large change's direction, and not its size. The other quantities are unchecked. No measured shift was compared for Be. No measured shift was compared for Ra.", "limits": "There is no silicon channel, gate metal or fixed charge, and the layer was put at the interface by hand. The potentials have no explicit long-range electrostatics. PET-MAD's energies favour large dipoles more than r²SCAN's do, so it probably exaggerates differences between layers. The slab's free faces can set its gap. The melt's height is fixed by an assumed volume for each oxide, which the added thickness mostly repeats.", "note": "This is one small glass. Its step scatters from glass to glass by 0.6 to 1.2 V, depending on the layer, so only the mean of many is a prediction. A state's shares are as the DFT code divides it among the atoms, and another division would give other shares.", "zero_of_the_shifts": "The blank only adds HfO₂ to HfO₂, which should shift nothing, yet its vacuum step lies 0.26 ± 0.05 V from that of the stack with no layer, for an unknown cause. So the zero of these shifts is unsure by about that much, and those from the blank were mostly more negative than the measured ones.", "threshold_shift_of_all_cells_V": {"mean": -0.628, "standard_error": 0.077, "cells": 128, "mean_from_the_stack_with_no_layer": -0.363}, "r2SCAN": {"vacuum_step_hafnia_less_silica_eV": -0.309, "slab_gap_eV": 4.131, "highest_filled_state_shares": {"O": 0.92, "Si": 0.0, "Hf": 0.04, "Ra": 0.04, "Be": 0.0}, "lowest_empty_state_shares": {"O": 0.65, "Si": 0.14, "Hf": 0.13, "Ra": 0.05, "Be": 0.02}, "threshold_shift_V": -0.718, "largest_force_left_eV_per_angstrom": 0.07, "dopants": {"Be": {"effective_coordination_number": 3.2, "oxygen_bond_angstrom": 1.561, "share_of_its_oxygens_on_Si": 0.1, "share_of_its_oxygens_on_Hf": 0.9}, "Ra": {"effective_coordination_number": 6.77, "oxygen_bond_angstrom": 2.821, "share_of_its_oxygens_on_Si": 0.17, "share_of_its_oxygens_on_Hf": 0.86}}, "Si_O_Si_bridges": 46, "oxygens_on_one_Si": 4, "O_O_bonds": 0}, "structure_from_the_learned_potentials": {"cell_angstrom": [10.5, 10.5, 29.0], "elements": "O Si O Si O O O O O O Si O Si O O O O Si O Si O O O Si O O Si O O O O Si Si Si O O Si O Si O O O O O O O Si Si Si O Si O Si Si O Si O O O O Si O Si Si O O O O O O Si O O Hf O O O O O O O Hf O O Hf O O Hf Hf Hf Hf O O O O O Hf O O O O O Hf O Hf Hf Hf O Hf O Hf Hf O O O Hf O Hf Hf O O O O Hf O O O O O O Hf O O Hf O O Hf O O Hf Hf O O O Ra O O Ra O O Be Be O O O O Ra Be Ra Be", "tags": "1000110001011011010110111001100111110001110011100010011110000100000001001121121222111222111222112121122121211221121121122122122221122211211222111111111111111111", "positions_angstrom": [[1.235, 3.077, 10.66], [8.499, 0.38, 6.623], [6.005, 5.307, 8.215], [9.253, 5.872, 7.158], [5.356, 4.963, 12.442], [7.044, 3.481, 9.987], [2.183, 1.842, 8.403], [8.112, 10.235, 8.066], [0.698, 2.908, 6.483], [6.313, 8.972, 9.503], [9.8, 2.844, 7.33], [9.712, 5.595, 10.653], [0.984, 1.881, 9.535], [5.594, 0.103, 7.596], [3.014, 6.07, 11.61], [6.646, 2.6, 12.346], [1.512, 9.627, 8.072], [6.344, 7.997, 10.782], [10.091, 1.973, 8.667], [9.071, 6.938, 9.992], [4.501, 4.335, 10.075], [7.318, 10.379, 5.611], [6.565, 0.969, 9.994], [4.499, 5.536, 11.18], [8.746, 1.519, 11.257], [7.854, 5.862, 6.325], [1.434, 7.113, 6.308], [9.957, 9.845, 12.534], [2.722, 8.306, 10.063], [1.994, 0.681, 6.043], [9.397, 4.352, 7.696], [10.297, 8.299, 12.083], [10.106, 0.784, 11.752], [1.126, 3.232, 12.294], [9.606, 7.008, 12.882], [1.344, 7.976, 12.32], [5.011, 2.874, 6.408], [5.503, 6.865, 6.107], [4.252, 7.87, 6.115], [7.621, 7.016, 10.644], [3.758, 8.453, 12.603], [0.663, 0.604, 10.521], [9.069, 6.907, 8.421], [4.816, 9.271, 5.399], [9.917, 8.223, 10.516], [5.136, 6.913, 10.627], [6.645, 4.122, 13.001], [2.5, 8.381, 8.464], [2.096, 2.129, 6.799], [8.59, 2.023, 6.6], [2.777, 7.722, 11.583], [5.71, 4.23, 5.827], [5.738, 3.947, 9.091], [9.482, 5.468, 12.248], [8.098, 4.778, 12.657], [7.265, 2.119, 10.889], [0.203, 4.52, 12.775], [1.685, 7.072, 7.928], [0.053, 6.23, 6.19], [9.991, 10.393, 6.317], [1.025, 9.971, 6.542], [3.883, 4.374, 15.323], [6.66, 10.376, 8.778], [6.28, 5.552, 6.614], [3.852, 8.416, 7.582], [5.303, 1.534, 5.526], [3.381, 3.003, 6.374], [5.571, 2.79, 7.952], [1.128, 8.597, 5.714], [2.476, 3.336, 13.125], [5.718, 0.02, 5.973], [2.946, 6.941, 5.623], [4.779, 2.462, 18.977], [9.814, 6.321, 19.309], [6.392, 9.193, 21.781], [5.482, 10.043, 15.078], [1.074, 5.062, 19.921], [6.39, 3.946, 21.782], [0.312, 1.85, 12.803], [8.143, 3.62, 23.593], [8.142, 8.871, 23.594], [4.64, 5.06, 22.076], [8.712, 7.826, 18.515], [2.652, 2.381, 17.498], [1.413, 9.074, 18.256], [9.891, 9.194, 21.777], [1.149, 1.178, 23.541], [8.141, 10.309, 22.067], [2.714, 6.179, 19.36], [10.064, 1.303, 19.531], [5.434, 5.769, 15.586], [9.894, 1.219, 21.586], [4.643, 1.178, 23.54], [2.888, 3.947, 21.783], [6.42, 6.968, 14.413], [10.32, 5.459, 17.631], [4.642, 10.308, 22.068], [4.672, 10.456, 19.937], [1.139, 3.618, 23.601], [1.219, 10.371, 19.925], [5.821, 1.569, 16.44], [6.391, 6.47, 21.591], [2.891, 7.724, 23.172], [7.967, 5.271, 19.822], [2.891, 2.471, 23.168], [5.287, 8.462, 13.861], [9.892, 2.473, 23.169], [2.768, 10.419, 17.776], [2.993, 1.23, 19.302], [1.137, 8.871, 23.595], [1.141, 5.058, 22.075], [1.035, 3.739, 18.011], [9.736, 2.829, 18.378], [2.894, 1.224, 21.58], [7.345, 2.584, 19.042], [6.42, 0.884, 19.328], [4.637, 3.618, 23.596], [8.946, 9.331, 17.155], [4.407, 3.0, 16.859], [9.894, 3.943, 21.782], [8.134, 1.181, 23.538], [1.016, 7.522, 19.467], [1.147, 6.43, 23.544], [1.14, 10.31, 22.067], [8.226, 0.148, 19.976], [2.896, 6.474, 21.588], [2.89, 9.198, 21.786], [9.891, 6.47, 21.591], [8.143, 6.43, 23.546], [8.153, 10.448, 15.743], [6.282, 4.198, 19.276], [6.39, 1.22, 21.582], [4.642, 8.867, 23.594], [6.392, 7.722, 23.173], [5.92, 4.394, 17.299], [3.094, 7.758, 18.024], [9.892, 7.726, 23.17], [4.628, 5.325, 19.912], [0.282, 8.536, 16.611], [6.389, 2.472, 23.166], [8.143, 5.06, 22.073], [4.642, 6.427, 23.55], [0.626, 3.337, 16.042], [6.839, 10.047, 17.811], [6.179, 7.88, 19.343], [10.228, 0.121, 17.879], [3.84, 1.914, 14.94], [1.352, 6.061, 15.31], [5.453, 6.974, 17.161], [6.508, 4.129, 14.601], [3.453, 3.282, 14.279], [4.991, 0.97, 15.249], [6.378, 8.758, 12.192], [3.902, 7.297, 15.284], [2.711, 5.01, 17.785], [1.344, 2.376, 19.621], [8.434, 2.951, 16.157], [4.08, 7.568, 16.83], [1.383, 0.962, 15.448], [6.647, 0.056, 16.276]]}, "structure_after_r2SCAN": {"cell_angstrom": [10.5, 10.5, 29.0], "elements": "O Si O Si O O O O O O Si O Si O O O O Si O Si O O O Si O O Si O O O O Si Si Si O O Si O Si O O O O O O O Si Si Si O Si O Si Si O Si O O O O Si O Si Si O O O O O O Si O O Hf O O O O O O O Hf O O Hf O O Hf Hf Hf Hf O O O O O Hf O O O O O Hf O Hf Hf Hf O Hf O Hf Hf O O O Hf O Hf Hf O O O O Hf O O O O O O Hf O O Hf O O Hf O O Hf Hf O O O Ra O O Ra O O Be Be O O O O Ra Be Ra Be", "tags": "1000110001011011010110111001100111110001110011100010011110000100000001001121121222111222111222112121122121211221121121122122122221122211211222111111111111111111", "positions_angstrom": [[1.211, 3.06, 10.629], [8.499, 0.38, 6.623], [6.005, 5.307, 8.215], [9.253, 5.872, 7.158], [5.426, 5.047, 12.39], [7.078, 3.477, 9.924], [2.183, 1.842, 8.403], [8.112, 10.235, 8.066], [0.698, 2.908, 6.483], [6.353, 8.963, 9.494], [9.8, 2.844, 7.33], [9.803, 5.583, 10.603], [0.98, 1.863, 9.529], [5.594, 0.103, 7.596], [3.034, 6.102, 11.58], [6.615, 2.608, 12.255], [1.512, 9.627, 8.072], [6.377, 7.926, 10.729], [10.091, 1.973, 8.667], [9.103, 6.91, 9.987], [4.504, 4.312, 10.076], [7.318, 10.379, 5.611], [6.541, 0.974, 9.969], [4.507, 5.554, 11.143], [8.74, 1.498, 11.214], [7.854, 5.862, 6.325], [1.434, 7.113, 6.308], [9.938, 9.825, 12.506], [2.722, 8.323, 10.05], [1.994, 0.681, 6.043], [9.397, 4.352, 7.696], [10.308, 8.281, 12.074], [10.097, 0.754, 11.712], [1.136, 3.172, 12.27], [9.641, 6.962, 12.838], [1.37, 8.031, 12.309], [5.011, 2.874, 6.408], [5.503, 6.865, 6.107], [4.252, 7.87, 6.115], [7.628, 6.914, 10.568], [3.83, 8.494, 12.528], [0.658, 0.567, 10.482], [9.069, 6.907, 8.421], [4.816, 9.271, 5.399], [9.916, 8.21, 10.508], [5.135, 6.895, 10.505], [6.685, 4.127, 12.906], [2.5, 8.381, 8.464], [2.096, 2.129, 6.799], [8.59, 2.023, 6.6], [2.804, 7.756, 11.58], [5.71, 4.23, 5.827], [5.738, 3.947, 9.091], [9.536, 5.432, 12.192], [8.137, 4.738, 12.51], [7.273, 2.118, 10.839], [0.226, 4.468, 12.742], [1.685, 7.072, 7.928], [0.053, 6.23, 6.19], [9.991, 10.393, 6.317], [1.025, 9.971, 6.542], [3.926, 4.224, 15.158], [6.66, 10.376, 8.778], [6.28, 5.552, 6.614], [3.852, 8.416, 7.582], [5.303, 1.534, 5.526], [3.381, 3.003, 6.374], [5.571, 2.79, 7.952], [1.128, 8.597, 5.714], [2.531, 3.277, 12.992], [5.718, 0.02, 5.973], [2.946, 6.941, 5.623], [4.736, 2.129, 18.786], [9.824, 5.914, 19.039], [6.329, 8.794, 21.508], [5.472, 9.918, 14.92], [1.083, 4.643, 19.645], [6.327, 3.547, 21.51], [0.312, 1.802, 12.758], [8.08, 3.221, 23.32], [8.079, 8.472, 23.321], [4.577, 4.661, 21.803], [8.878, 7.449, 18.124], [2.627, 1.788, 17.262], [1.18, 8.605, 17.97], [9.828, 8.795, 21.505], [1.086, 0.779, 23.268], [8.078, 9.91, 21.795], [2.698, 5.726, 19.06], [9.951, 0.877, 19.25], [5.467, 5.568, 15.533], [9.831, 0.82, 21.314], [4.58, 0.779, 23.267], [2.825, 3.548, 21.51], [6.585, 6.924, 14.606], [10.408, 5.05, 17.386], [4.579, 9.909, 21.796], [4.63, 10.066, 19.654], [1.076, 3.219, 23.328], [1.112, 9.951, 19.656], [5.824, 1.348, 16.366], [6.328, 6.071, 21.318], [2.828, 7.325, 22.9], [7.964, 4.919, 19.56], [2.828, 2.072, 22.895], [5.36, 8.285, 13.844], [9.828, 2.074, 22.896], [2.676, 9.796, 17.574], [2.888, 0.711, 19.038], [1.074, 8.472, 23.322], [1.078, 4.66, 21.802], [1.001, 3.246, 17.722], [9.697, 2.389, 18.057], [2.831, 0.825, 21.308], [7.355, 2.203, 18.921], [6.349, 0.525, 19.002], [4.574, 3.219, 23.324], [8.876, 8.967, 16.688], [4.247, 2.814, 16.782], [9.831, 3.544, 21.509], [8.071, 0.782, 23.265], [0.986, 7.121, 19.296], [1.084, 6.032, 23.272], [1.077, 9.911, 21.795], [8.116, -0.289, 19.716], [2.833, 6.075, 21.316], [2.827, 8.799, 21.513], [9.828, 6.071, 21.318], [8.08, 6.031, 23.273], [8.13, 10.314, 15.441], [6.265, 3.809, 19.088], [6.326, 0.822, 21.309], [4.579, 8.469, 23.321], [6.329, 7.323, 22.9], [5.943, 4.132, 17.143], [2.623, 7.114, 17.458], [9.828, 7.327, 22.897], [4.58, 4.938, 19.681], [0.207, 8.262, 16.116], [6.326, 2.074, 22.893], [8.08, 4.661, 21.8], [4.578, 6.028, 23.277], [0.71, 2.945, 15.77], [6.848, 9.674, 17.484], [6.398, 7.512, 19.12], [10.101, -0.336, 17.622], [3.857, 1.762, 14.803], [1.38, 5.754, 15.166], [5.114, 6.643, 17.167], [6.601, 4.067, 14.488], [3.474, 3.115, 14.165], [4.998, 0.845, 15.156], [6.464, 8.589, 12.172], [3.97, 7.105, 15.013], [2.863, 4.336, 17.627], [1.261, 1.914, 19.35], [8.411, 2.598, 15.869], [3.866, 7.264, 16.581], [1.462, 0.477, 15.179], [6.647, -0.136, 16.064]]}, "run_times": ["melt and quench of 2 cells with the learned potential PET-MAD, 64 runs (160 atoms): 2,158 to 6,108 s each on 4 vCPUs (AMD EPYC, Intel Xeon).", "r²SCAN relaxation, 128 runs (160 atoms): 242 to 1,417 s each on 16 vCPUs (AMD EPYC, Intel Xeon).", "HSE06 single point, 4 runs (160 atoms): 644 to 973 s each on 16 vCPUs (AMD EPYC, Intel Xeon)."]}